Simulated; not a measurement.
{"formula": "Sr2Ni4Sb3As", "space_group": "P-4m2", "property": "Mössbauer parameters", "of": {"nucleus": "121Sb"}, "method": {"name": "r²SCAN", "program": "dft", "known_error": "In our tests its isomer shifts missed 16 measured ones by 0.5 mm/s on average, and its quadrupole couplings missed 83 measured ones of various elements, three of them Sb's, by 10% in the median."}, "notes": ["The parameters are for atoms at rest. Velocities are for the γ ray of 37.13 keV. The coupling is eQVzz, for the ground level's tabulated quadrupole moment Q of −543 mb (Stone, IAEA, INDC(NDS)-0833, 2021). A site's number counts its element's sites in the structure's order.", "The isomer shift is against InSb, from the density at the nucleus by a straight line that is fitted to the measured shifts of 16 sites. In our tests that line put InSb itself at +0.47 mm/s, and not at zero. How well it ranks similar crystals hasn't been tested.", "Spin–orbit coupling is left out, which can move the gradients at and beside Sb. In our tests it moved some heavy elements' by next to nothing, and Bi's in Bi₂Se₃ by over half."], "values": {"sites": {"Sb1": {"isomer_shift_mm_per_s": 0.4, "quadrupole_coupling_mm_per_s": 8.72, "Vzz_1e21_V_per_m2": -19.9, "asymmetry": 0, "Vzz_axis": "along c"}, "Sb2": {"isomer_shift_mm_per_s": 1.81, "quadrupole_coupling_mm_per_s": -1.43, "Vzz_1e21_V_per_m2": 3.25, "asymmetry": 0.06, "Vzz_axis": "along c (towards a neighbouring Ni)"}}, "mean_isomer_shift_mm_per_s": 1.34}, "structure": {"cell": {"a": 4.442, "c": 10.065}, "sites": [["Sr", "2g", 0, 0.5, 0.2505], ["Ni", "1a", 0, 0, 0], ["Ni", "1b", 0.5, 0.5, 0], ["Ni", "2g", 0, 0.5, 0.6142], ["Sb", "1c", 0.5, 0.5, 0.5], ["Sb", "2g", 0, 0.5, 0.8719], ["As", "1d", 0, 0, 0.5]], "relaxed_in": "r²SCAN", "starting_structure": "a calculated one from the Alexandria database"}, "ground_state": {"method": "r²SCAN", "program": "dft", "energy_above_hull_meV_per_atom": 32, "magnetic_order": "none"}, "notes_on_the_results": {"notes": ["By Löwdin's projections, Sb1's valence shell holds 1.56 s and 3.49 p electrons, of which the p orbital along the axis of Vzz holds 1.32 electrons, and the two across it 1.08 each on average; Sb2's valence shell holds 1.52 s and 3.76 p electrons, of which the p orbital along the axis of Vzz holds 1.23 electrons, and the two across it 1.27 each on average. These counts move charge from anions to cations, so they compare only between sites with like neighbours, and to about 0.03 electron. In our tests such counts followed large changes of a gradient, but not always those of about 10%. In a few test crystals an s electron was worth about −19 mm/s of shift, and a p electron +1."]}, "run_times": {"this_property": ["r²SCAN single point with electric field gradients, 2 runs (10 atoms): 34 s (968 k-points) and 42 s (1,960 k-points) on 16 vCPUs (AMD EPYC).", "r²SCAN single point (10 atoms, 432 k-points): 66 s on 4 vCPUs (AMD EPYC).", "Together these used 25 vCPU-minutes."]}}